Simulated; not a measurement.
{"formula": "La3Cu2Zn2As4", "space_group": "P-3m1", "property": "Bader charges", "method": {"name": "r²SCAN, with Bader's analysis of the density", "program": "our DFT code", "known_error": "In our tests on over 100 crystals, our DFT code's and VASP's mean charges of an element differed by 0.01 e in the median, and by about 0.3 e at most, in perchlorates, where our DFT code's match a calculation with all the electrons."}, "notes": ["A Bader charge is not an oxidation state: in a salt it's usually smaller, and in an alloy it also counts how the atoms share the space.", "Our own script averages the atoms' charges, and gives any maximum of the density on a bond between two like atoms of a non-metal or metalloid to those atoms.", "Electrons between the atoms, as in an electride, count as an atom's unless the density has a maximum there."], "values": {"mean_charges_e": {"La": 1.48, "Cu": -0.32, "Zn": 0.52, "As": -1.21}, "mean_basin_volumes_Å3": {"La": 23.0, "Cu": 16.8, "Zn": 15.1, "As": 26.2}}, "structure": {"cell": {"a": 4.169, "c": 15.781}, "sites": [["La", "1a", 0, 0, 0], ["La", "2c", 0, 0, 0.2705], ["Cu", "2d", "1/3", "2/3", 0.1358], ["Zn", "2d", "1/3", "2/3", 0.5614], ["As", "2d", "1/3", "2/3", 0.397], ["As", "2d", "1/3", "2/3", 0.8621]], "relaxed_in": "r²SCAN", "starting_structure": "a calculated one from the Alexandria database"}, "ground_state": {"method": "r²SCAN", "program": "our DFT code", "energy_above_hull_meV_per_atom": 132, "magnetic_order": "none"}, "run_times": {"this_property": ["Our DFT code, r²SCAN single point with Bader charges (11 atoms, 576 k-points): 17 s on 16 vCPUs (Intel Xeon)."]}}